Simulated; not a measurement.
{"formula": "Nd(ClO4)3", "space_group": "P6_3/m", "property": "dielectric response", "method": {"name": "r²SCAN perturbation theory, at 0 K", "program": "our DFT code", "known_error": "In our tests against measurements, in r²SCAN, electronic permittivities of main-group and closed-shell compounds were typically 4% too high (65 crystals), and static ones under 20 were 4% off (85, mostly measured at room temperature); in oxides with 4f in the core, three electronic ones were within 7% and four static ones under 30 were 1 to 22% off."}, "notes": ["The indices and the reflectance, at normal incidence, hold well below the gap and above the vibrations, and the polarisability is by Clausius and Mossotti's relation. A single permittivity is a mean over directions, and the single index and the reflectance follow from the mean electronic permittivity. The principal indices are listed lowest first, and the birefringence is their spread.", "Tensors have x along a and y in the plane of a and b, and a Born tensor is that of the atom at its site's listed position, with a row for each direction of the field. An element's sites are numbered in the structure's order.", "The listed frequencies are harmonic, at Γ and transverse, with each degenerate set given once. Stability away from Γ wasn't calculated.", "The remaining notes are on the crystal's structure and ground state.", "Nd is calculated as trivalent, with its 4f electrons held in the core, so their moment and levels are left out. Its PAW file is pslibrary's, regenerated with an added f projector that was set by agreement with VASP.", "The gap in r²SCAN is usually too narrow, but the 4f levels that are left out, above all Pr's and Tb's, can really lie inside a wide gap, and make the real one narrower still."], "caution": "The crystal's structure or ground state is in some doubt; see the notes after the results.", "values": {"static_permittivity": 6.3, "electronic_permittivity": 2.54, "ionic_permittivity": 3.75, "refractive_index": 1.59, "principal_refractive_indices": [1.58, 1.58, 1.624], "birefringence": 0.044, "reflectance_below_the_gap": 0.053, "electronic_polarisability_Å3_per_formula_unit": 17.9, "static_permittivity_tensor": [[5.58, 0, 0], [0, 5.58, 0], [0, 0, 7.73]], "electronic_permittivity_tensor": [[2.5, 0, 0], [0, 2.5, 0], [0, 0, 2.64]], "born_charges_e": [{"site": "Nd", "mean": 4.54, "tensor": [[4.19, -0.54, 0], [0.54, 4.19, 0], [0, 0, 5.26]]}, {"site": "Cl", "mean": 3.7, "tensor": [[2.94, 0.26, 0], [-0.57, 4.17, 0], [0, 0, 3.99]]}, {"site": "O1", "mean": -1.39, "tensor": [[-1.23, -1.02, 0], [-0.62, -2.16, 0], [0, 0, -0.77]]}, {"site": "O2", "mean": -0.89, "tensor": [[-1.15, -0.36, 0], [-0.29, -0.88, 0], [0, 0, -0.65]]}, {"site": "O3", "mean": -1.47, "tensor": [[-1.48, -0.2, 0.98], [-0.2, -0.76, 0.2], [1.04, 0.14, -2.15]]}], "infrared_active_frequencies_cm-1": [115, 135, 138, 150, 173, 174, 446, 452, 606, 619, 631, 975, 1049, 1053, 1268], "permittivity_that_each_adds": [0.46, 0.47, 0.67, 0.64, 0.31, 0.58, 0.01, 0.0, 0.05, 0.01, 0.01, 0.02, 0.23, 0.23, 0.05], "other_optical_frequencies_cm-1": [55, 69, 74, 77, 81, 113, 118, 120, 124, 130, 136, 147, 156, 159, 160, 173, 180, 186, 194, 198, 446, 454, 457, 458, 459, 460, 605, 614, 614, 617, 618, 623, 626, 627, 629, 972, 974, 990, 1024, 1026, 1034, 1069, 1069, 1136, 1261, 1274, 1308], "highest_polar_longitudinal_frequency_cm-1": 1297}, "structure": {"cell": {"a": 9.337, "c": 5.843}, "sites": [["Nd", "2c", "1/3", "2/3", 0.25], ["Cl", "6h", 0.3858, 0.0935, 0.25], ["O", "6h", 0.0253, 0.469, 0.25], ["O", "6h", 0.2122, 0.0165, 0.25], ["O", "12i", 0.1992, 0.7447, 0.5495]], "relaxed_in": "r²SCAN", "starting_structure": "a measured one from the Crystallography Open Database"}, "ground_state": {"method": "r²SCAN", "program": "our DFT code", "energy_above_hull_meV_per_atom": 106, "magnetic_order_without_4f_moments": "none"}, "notes_on_the_results": {"notes": ["Of the 3.75 that the ions add to the mean permittivity, 0.67 comes from the vibration at 138 cm⁻¹ (kinetic energy 70% O and 27% Nd), 0.64 from that at 150 cm⁻¹ (57% O, 22% Nd and 21% Cl) and 0.58 from that at 174 cm⁻¹ (70% O and 25% Nd). The lowest vibration that adds 0.1 or more is at 115 cm⁻¹ (61% O, 20% Cl and 19% Nd), and adds 0.46. The polar vibrations' mean frequency, weighted by what each adds and taken over inverse squares, is 156 cm⁻¹.", "The lowest optical vibration's kinetic energy is 97% O, and the highest one's 57% O and 43% Cl.", "The structure's symmetry forbids piezoelectricity.", "The remaining notes are on the crystal's structure and ground state.", "Learned potentials relaxed some other structures of this formula and put them higher, and DFT didn't calculate them, so one may still be lower."]}, "run_times": {"this_property": ["Our DFT code, r²SCAN DFPT Γ-point phonons, permittivity and Born charges with their ground state (32 atoms, 36 k-points): 10 min on 16 vCPUs (AMD EPYC)."]}}